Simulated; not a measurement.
{"formula": "SrYCu2", "space_group": "P4/mmm", "property": "relaxed structure and formation energy", "method": {"name": "r²SCAN", "program": "dft", "known_error": "On alloys and other crystals with few anions or none in our tests, it missed measured formation enthalpies by 0.05 eV per atom and volumes by 1.5% on average. Its competing phases and elements may have used any of our builds. Put on one zero, their energies agreed within 0.13 meV per atom in nine of ten, but about one magnetic run in fifty ended in another state."}, "notes": ["The hull is built from a list of measured and predicted phases of these elements, in the same method. Most of those were relaxed by a learned potential and then loosely by DFT, which in a few left the potential's cell as it was.", "In our tests the cohesive energies of 22 transition metals missed by 0.4 eV per atom on average, and a compound carries its elements' errors in proportion.", "The states at the Fermi level are averaged over about 0.1 eV.", "The formation energy is relative to fcc Sr (ferromagnetic in r²SCAN, unlike the real metal; the moments lower that metal by about 8 meV per Sr atom), hcp Y (ferromagnetic in r²SCAN, unlike the real metal; the moments lower that metal by about 40 meV per Y atom) and fcc Cu.", "Our list of phases has no other structure of this formula, so none was compared."], "structure": {"cell": {"a": 3.615, "c": 7.236}, "sites": [["Sr", "1a", 0, 0, 0], ["Y", "1b", 0, 0, 0.5], ["Cu", "2h", 0.5, 0.5, 0.3072]], "relaxed_in": "r²SCAN", "before_relaxation": {"source": "a guess, made by putting other elements into a known structure and scaling its cell", "space_group": "P4/mmm", "cell": {"a": 3.595, "c": 7.325}, "sites": [["Sr", "1a", 0, 0, 0], ["Y", "1b", 0, 0, 0.5], ["Cu", "2h", 0.5, 0.5, 0.278]]}}, "values": {"formation_energy_eV_per_atom": -0.073, "energy_above_hull_meV_per_atom": 110, "cohesive_energy_eV_per_atom": 3.5, "band_gap_eV": 0.0, "states_at_fermi_level_per_eV_per_atom": 0.9, "unenhanced_sommerfeld_coefficient_mJ_per_K2_per_mol_of_atoms": 2.12, "density_g_per_cm3": 5.33, "volume_Å3_per_atom": 23.64, "magnetic_order": "none", "dimensions_of_bonding": 3, "is_polar": false, "nearest_neighbours_Å": {"Cu–Cu": 2.79, "Y–Cu": 2.91, "Sr–Cu": 3.39}, "neighbours": {"Sr": "8 Cu at 3.39 Å, 4 Sr at 3.61 Å and 2 Y at 3.62 Å", "Y": "8 Cu at 2.91 Å, 4 Y at 3.61 Å and 2 Sr at 3.62 Å", "Cu": "1 Cu at 2.79 Å, 4 Y at 2.91 Å and 4 Sr at 3.39 Å"}, "lowest_mixture_of_other_formulas": [{"formula": "YCu2", "space_group": "Imma", "share_of_atoms": 0.75, "formation_energy_eV_per_atom": -0.244, "structure_is_from": "the Materials Project"}, {"formula": "Sr", "share_of_atoms": 0.25}], "energy_above_that_mixture_meV_per_atom": 110}, "notes_on_the_results": {"notes": ["DFT reaches this structure both by itself and after a learned potential has taken the relaxation's first steps. No distortion of lower symmetry was looked for, except any that an order of spins or orbitals brings, so the crystal may be unstable against one.", "No lower state came from starting with parallel or opposed spins. The first, coarse run had moments, which died in the relaxation."]}, "run_times": {"relaxation_and_ground_state": ["The learned potential PET-MAD, first guess at the structure, which DFT may not use (4 atoms): 11 s on 4 vCPUs (AMD EPYC).", "r²SCAN single point, 11 runs: from 6 s (4 atoms, 384 k-points, light settings) to 20 s (8 atoms, 196 k-points, spin-polarised, light settings) on 4 vCPUs (AMD EPYC), summing to 2.0 min.", "r²SCAN relaxation, 3 runs (4 atoms): from 9 s (144 k-points, 5 steps) to 25 s (384 k-points, spin-polarised, 5 steps) on 4 vCPUs (AMD EPYC), summing to 55 s.", "r²SCAN relaxation (4 atoms, 2,250 k-points, 4 steps): 10 s on 16 vCPUs (AMD EPYC).", "r²SCAN single point with band energies (4 atoms, 486 k-points, bands at 234 k-points): 20 s on 4 vCPUs (AMD EPYC).", "Together these used 16 vCPU-minutes."]}}